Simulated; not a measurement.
{"formula": "Rb2CdNp3S8", "space_group": "Cm", "property": "Bader charges", "method": {"name": "r²SCAN+rVV10, with Bader's analysis of the density", "program": "our DFT code", "known_error": "In our tests on over 100 crystals, our DFT code's and VASP's mean charges of an element differed by 0.01 e in the median, and by about 0.3 e at most, in perchlorates, where our DFT code's match a calculation with all the electrons."}, "notes": ["Sites are numbered by element in the order of the structure's list, and are given only where an element's atoms differ by 0.05 e or more.", "A Bader charge is not an oxidation state: in a salt it's usually smaller, and in an alloy it also counts how the atoms share the space.", "Our own script averages the atoms' charges, and gives any maximum of the density on a bond between two like atoms of a non-metal or metalloid to those atoms.", "The values leave out spin–orbit coupling.", "The remaining notes are on the crystal's structure and ground state.", "A partly filled 5f shell has several states in r²SCAN, and a calculation can end in one that is up to 0.1 eV per atom above the lowest, with another gap and another ranking of the magnetic orders. An order of the 5f electrons can distort a crystal far more here than it really does: in our tests it strained a cubic one by 3.5%.", "The ground state's moments on neptunium are the spins alone, without the orbital moments that spin–orbit coupling brings. The real moments on neptunium, and their order, may be quite different, or they may vanish.", "r²SCAN puts the filled 5f levels of neptunium too high and the empty ones too low, so the real gap may be much wider than r²SCAN's.", "r²SCAN+rVV10 can choose the wrong magnetic order, or give one to a crystal that really has none."], "caution": "The crystal's structure or ground state is in some doubt; see the notes after the results.", "structure": {"cell": {"a": 13.777, "b": 8.005, "c": 9.654, "beta": 123.43}, "sites": [["Rb", "2a", 0, 0, 0], ["Rb", "2a", 0.3248, 0, 0.0406], ["Cd", "2a", 0.512, 0, 0.5313], ["Np", "2a", 0.0017, 0, 0.4887], ["Np", "4b", 0.2541, 0.2529, 0.4926], ["S", "2a", 0.2388, 0, 0.6655], ["S", "2a", 0.2729, 0, 0.3237], ["S", "2a", 0.7388, 0, 0.6712], ["S", "2a", 0.7658, 0, 0.3106], ["S", "4b", 0.0211, 0.2415, 0.3131], ["S", "4b", 0.4894, 0.2663, 0.681]], "relaxed_in": "r²SCAN+rVV10", "starting_structure": "a calculated one from the Alexandria database"}, "values": {"mean_charges_e": {"Rb": 0.85, "Cd": 1.02, "Np": 2.05, "S": -1.11}, "charges_of_unlike_sites_e": {"S1": -1.13, "S2": -1.13, "S3": -1.09, "S4": -1.1, "S5": -1.13, "S6": -1.08}, "mean_basin_volumes_Å3": {"Rb": 29.6, "Cd": 18.0, "Np": 19.1, "S": 33.1}}, "ground_state": {"method": "r²SCAN+rVV10", "program": "our DFT code", "energy_above_hull_meV_per_atom": null, "magnetic_order": "ferromagnetic", "kind_of_order_is_decided_in_this_method": false}, "notes_on_the_results": {"notes": ["The basins leave out 10% of the cell, where the density is under 0.001 electrons per bohr³.", "The remaining notes are on the crystal's structure and ground state.", "The crystal's relaxation began in space group R3m with 14 atoms in the primitive cell, and didn't keep that symmetry.", "The magnetic order is undecided, since the lowest states are too close to rank with confidence.", "The f electrons can settle in several states here, and a plain start needn't reach the lowest. So after a first relaxation and search of the magnetic orders, our DFT code searched for it, on coarse settings and with no symmetry imposed. The r²SCAN+rVV10 structure and order were then found again, starting from that search's orbitals. A lower state may still exist, as in a larger cell. The crystal isn't compared with competing phases, since their orbitals weren't searched in that way. The ground state wasn't run with spin–orbit coupling."]}, "run_times": {"this_property": ["Our DFT code, r²SCAN+rVV10 single point with Bader charges (14 atoms, 100 k-points, spin-polarised): 9.8 min on 4 vCPUs (Intel Xeon)."]}}